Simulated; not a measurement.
{"formula": "Zn2VN3", "space_group": "Cmc2_1", "property": "point defect", "of": {"defect": "interstitial H"}, "method": {"name": "HSE06 supercell at one k-point, with the atoms held where r²SCAN left them after a search in PBEsol, and corrected for its size", "program": "VASP 6.6.1, with our DFT code for the band gap and the permittivities, and pydefect 0.10.1 for the correction", "known_error": "Hydrogen's levels were 0.09 eV from measured ones on average in eight semiconductors."}, "notes": ["Charges from +1 to −1 were calculated, in a supercell of 72 atoms whose images lie 9.5 Å apart. There, at one mean-value k-point, away from Γ, VASP relaxed 13 defect structures with PBEsol, and then, with r²SCAN, the best at each charge that the defect held. A relaxation stops, often at its first step in the second functional, once it is predicted to gain under 4 meV more in the first or 8 meV in the second, and that gain is counted. One that runs out of steps may have up to 50 meV left. The size correction (after Kumagai and Oba) uses a static permittivity of 14.6 to 17.3 by axis.", "Only its likeliest places were calculated, so a lower one may have been missed. Only the nearest neighbours are listed, so longer bonds may be left out.", "The remaining notes are on the crystal's structure and ground state.", "The gap in r²SCAN is typically 20 to 30% too narrow, by our tests."], "caution": "Some of these results are doubtful; see the notes after them.", "structure": {"cell": {"a": 9.475, "b": 5.555, "c": 5.225}, "sites": [["Zn", "8b", 0.1665, 0.1642, 0], ["V", "4a", 0, 0.337, 0.4885], ["N", "4a", 0, 0.3548, 0.8453], ["N", "8b", 0.1524, 0.1803, 0.3869]], "relaxed_in": "r²SCAN", "starting_structure": "a calculated one from the Materials Project"}, "values": {"host_band_gap_eV": 2.35, "stable_charges": [1, 0], "transition_levels": [{"charges": "+1/0", "above_valence_band_eV": 2.18, "below_conduction_band_eV": 0.17}]}, "ground_state": {"method": "r²SCAN", "program": "our DFT code", "energy_above_hull_meV_per_atom": 0, "magnetic_order": "none"}, "notes_on_the_results": {"notes": ["VASP then ran HSE06 on three of the defect's structures and on the perfect cell, with the atoms held. Those are the states that were stable in r²SCAN or might become so, and the hybrid hasn't tested any other charge. The valence-band top is the perfect cell's highest level, moved by r²SCAN's step from its k-point to the true top, and the gap of 2.3 eV is HSE06's by our DFT code.", "As the Fermi level rises through the gap, the defect's charge goes from +1 to 0. (+1/0) lies 2.18 eV above the valence-band top and 0.17 eV below the conduction-band bottom. No negative state was found to be stable in the gap.", "Counting from the valence-band top, the study from r²SCAN's energies, in the same gap, has (+1/0) shallow, about 0.042 eV from the conduction-band bottom by a hydrogen-like model.", "At a charge of +1, it has 1 N at 1.03 Å, and one Zn atom has moved 0.8 Å away from it. At a charge of 0, with one unpaired electron and 69% of the atoms' spin on one V, it has 1 N at 1.04 Å, and one Zn atom has moved 0.8 Å away from it.", "At a charge of 0, HSE06 leaves a force of 2.2 eV/Å, net of any in the perfect cell, on an atom, so that state might gain up to some tenths of an eV by relaxing."]}, "run_times": {"this_property": ["Our DFT code, r²SCAN single point (12 atoms, 72 k-points): 14 s on 4 vCPUs (Intel Xeon).", "Our DFT code, HSE06 single point with band energies (12 atoms, 5×5×5 k-mesh, bands at 5 k-points): 86 s on 16 vCPUs (AMD EPYC).", "Our DFT code, r²SCAN single point with band energies (12 atoms, 126 k-points, bands at 4 k-points): 11 s on 4 vCPUs (Intel Xeon 6975P-C).", "Our DFT code, r²SCAN DFPT Γ-point phonons, permittivity and Born charges with their ground state (12 atoms, 5×5×5 k-mesh, further k-points of its own for the field's response): 2.1 min on 4 vCPUs (Intel Xeon 6975P-C).", "pydefect, finite-size charge corrections, 16 runs: 2 to 3 s each on 4 vCPUs, summing to 39 s.", "Its runs, timed or not, include those on the perfect crystal, and the semilocal search for the defect's structures."]}}